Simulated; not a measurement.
{"formula": "Ni2Fe3P6TeO24", "space_group": "R3", "property": "electric field gradients and quadrupole couplings", "method": {"name": "r²SCAN+U (U = 2.4 eV on Ni and 2.5 eV on Fe)", "program": "our DFT code", "known_error": "In our tests on 74 crystals, none a known magnet or with a U, 83 quadrupole couplings lay typically 10% from the measured ones, but small ones can be far off, and in four salts with nearly degenerate d orbitals Fe's Mössbauer splittings were mostly 1.6 to 3 times too large."}, "notes": ["The gradients are for atoms at rest. Vzz is the tensor's principal value of largest size. A coupling is the size of eQVzz/h, for the isotope's tabulated quadrupole moment Q (Stone, IAEA, INDC(NDS)-0833, 2021). A site's number counts its element's sites in the structure's order.", "Spin–orbit coupling is left out, which can move the gradients at and beside Te. In our tests it moved some heavy elements' by next to nothing, and Bi's in Bi₂Se₃ by over half.", "The gradients are those of the magnetic state, whose order, uneven filling of the orbitals or slight distortion can give a site a gradient or an asymmetry that the structure's symmetry forbids. Where it makes a site's atoms differ, the largest is given. An NQR line leaves out the hyperfine field of that order, which would split it.", "The remaining notes are on the crystal's structure and ground state.", "In our tests on oxides, the gap in r²SCAN with a U missed measured ones by 0.5 eV on average, and was about as often too wide as too narrow.", "r²SCAN+U can choose the wrong magnetic order, or give one to a crystal that really has none."], "caution": "Some of these results are doubtful; see the notes after them.", "structure": {"cell": {"a": 8.622, "c": 20.339}, "sites": [["Ni", "3a", 0, 0, -0.0013], ["Ni", "3a", 0, 0, 0.495], ["Fe", "3a", 0, 0, 0.1392], ["Fe", "3a", 0, 0, 0.3494], ["Fe", "3a", 0, 0, 0.6409], ["P", "9b", 0.0054, 0.7066, 0.2435], ["P", "9b", 0.0287, 0.359, 0.4117], ["Te", "3a", 0, 0, 0.8489], ["O", "9b", -0.0022, 0.2223, 0.8136], ["O", "9b", 0.002, 0.8015, 0.3051], ["O", "9b", -0.0012, 0.1692, 0.4195], ["O", "9b", 0.017, 0.8386, 0.9185], ["O", "9b", 0.1336, 0.6686, 0.8481], ["O", "9b", 0.1532, 0.4664, 0.3569], ["O", "9b", 0.1631, 0.6724, 0.2374], ["O", "9b", 0.1706, 0.4844, 0.7349]], "relaxed_in": "r²SCAN+U (U = 2.4 eV on Ni and 2.5 eV on Fe)", "starting_structure": "a calculated one from the Materials Project"}, "values": {"sites": {"Ni1": {"Vzz_1e21_V_per_m2": 0.32, "asymmetry": 0.0, "isotope": "61Ni", "quadrupole_coupling_size_MHz": 1.24, "highest_NQR_line_MHz": 0.62}, "Ni2": {"Vzz_1e21_V_per_m2": 0.24, "asymmetry": 0.0, "isotope": "61Ni", "quadrupole_coupling_size_MHz": 0.937, "highest_NQR_line_MHz": 0.468}, "Fe1": {"Vzz_1e21_V_per_m2": 2.02, "asymmetry": 0.0}, "Fe2": {"Vzz_1e21_V_per_m2": 0.95, "asymmetry": 0.0}, "Fe3": {"Vzz_1e21_V_per_m2": 0.082, "asymmetry": 0.0}, "P1": {"Vzz_1e21_V_per_m2": 4.21, "asymmetry": 0.26}, "P2": {"Vzz_1e21_V_per_m2": 2.82, "asymmetry": 0.66}, "Te": {"Vzz_1e21_V_per_m2": -7.25, "asymmetry": 0.0}, "O1": {"Vzz_1e21_V_per_m2": 12.1, "asymmetry": 0.56, "Vzz_axis": "at 28° to its shortest bond (to P)", "isotope": "17O", "quadrupole_coupling_size_MHz": 7.51, "highest_NQR_line_MHz": 2.14}, "O2": {"Vzz_1e21_V_per_m2": 10.2, "asymmetry": 0.12, "Vzz_axis": "towards a neighbouring P", "isotope": "17O", "quadrupole_coupling_size_MHz": 6.33, "highest_NQR_line_MHz": 1.89}, "O3": {"Vzz_1e21_V_per_m2": 9.41, "asymmetry": 0.89, "Vzz_axis": "towards a neighbouring P", "isotope": "17O", "quadrupole_coupling_size_MHz": 5.83, "highest_NQR_line_MHz": 1.57}, "O4": {"Vzz_1e21_V_per_m2": -12.7, "asymmetry": 0.83, "Vzz_axis": "at right angles to c", "isotope": "17O", "quadrupole_coupling_size_MHz": 7.86, "highest_NQR_line_MHz": 2.14}, "O5": {"Vzz_1e21_V_per_m2": 10.1, "asymmetry": 0.16, "Vzz_axis": "towards a neighbouring P", "isotope": "17O", "quadrupole_coupling_size_MHz": 6.28, "highest_NQR_line_MHz": 1.87}, "O6": {"Vzz_1e21_V_per_m2": 10.5, "asymmetry": 0.15, "Vzz_axis": "towards a neighbouring P", "isotope": "17O", "quadrupole_coupling_size_MHz": 6.48, "highest_NQR_line_MHz": 1.93}, "O7": {"Vzz_1e21_V_per_m2": 9.68, "asymmetry": 0.71, "Vzz_axis": "towards a neighbouring P", "isotope": "17O", "quadrupole_coupling_size_MHz": 5.99, "highest_NQR_line_MHz": 1.66}, "O8": {"Vzz_1e21_V_per_m2": 10.1, "asymmetry": 0.78, "Vzz_axis": "towards a neighbouring P", "isotope": "17O", "quadrupole_coupling_size_MHz": 6.25, "highest_NQR_line_MHz": 1.72}}}, "ground_state": {"method": "r²SCAN+U", "program": "our DFT code", "energy_above_hull_meV_per_atom": 48, "magnetic_order": "ferrimagnetic", "kind_of_order_is_decided_in_this_method": false}, "notes_on_the_results": {"notes": ["By Löwdin's projections, O1's p orbital along the axis of Vzz holds 1.48 electrons, and the two across it 1.79 each on average; O4's p orbital along the axis of Vzz holds 1.88 electrons, and the two across it 1.61 each on average; O6's p orbital along the axis of Vzz holds 1.58 electrons, and the two across it 1.80 each on average. These counts move charge from anions to cations, so they compare only between sites with like neighbours, and to about 0.03 electron. In our tests such counts followed large changes of a gradient, but not always those of about 10%.", "The gradient at Ni1 and Ni2 is less sure than the known error says. In our repeats of gradients over 0.3 × 10²¹ V/m² that passed our other checks, our DFT code's and VASP's sizes differed by over a quarter at 17 of 48 sites of Ni and 12 of 44 of Ir, against 4% of all others.", "Where the asymmetry is near 1, Vzz's sign and axis say little.", "The remaining notes are on the crystal's structure and ground state.", "The magnetic order is undecided, since the lowest states are too close to rank with confidence."]}, "run_times": {"this_property": ["Our DFT code, r²SCAN+U single point with electric field gradients (36 atoms, 98 k-points, spin-polarised): 78 s on 16 vCPUs (AMD EPYC).", "Our DFT code, r²SCAN+U single point (36 atoms, 98 k-points, spin-polarised): 70 s on 16 vCPUs (AMD EPYC).", "Together these used 39 vCPU-minutes."]}}